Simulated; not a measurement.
{"formula": "Bi3O2(PO4)2", "space_group": "P-1", "property": "plasma frequency and Fermi velocity", "method": {"name": "r²SCAN", "program": "The DFT code and BoltzTraP2 26.3.1", "known_error": "In our tests on 28 metals, its plasma frequencies missed the measured ones by 13% in the median and were mostly too high, most of all in the magnets Fe and FeSn, at 1.7 and 2.6 times the measured."}, "notes": ["BoltzTraP2 interpolated the bands from 5834 irreducible k-points. The sums over the Fermi surface are at 300 K, without spin–orbit coupling. The plasma frequency is Drude's, unscreened. All electrons are taken to have one mean free path λ, which isn't calculated. Correlations that make electrons heavier are left out.", "These are the figures of the magnetic order that is given, and can change much with that order.", "The remaining notes are on the crystal's structure and ground state.", "Without a U, r²SCAN can turn an insulating oxide or halide with moments into a metal.", "r²SCAN can give a metal moments that are too large, or that the real one lacks, and can choose the wrong order."], "caution": "The crystal's structure or ground state is in some doubt; see the notes after the results.", "values": {"plasma_frequency_eV": 0.56, "rms_fermi_velocity_1e5_m_per_s": 0.91, "resistivity_times_mean_free_path_1e-16_ohm_m2": 157, "lowest_plasma_frequency_eV": 0.38, "highest_plasma_frequency_eV": 0.78, "resistivity_times_mean_free_path_along_best_axis_1e-16_ohm_m2": 89.0, "resistivity_times_mean_free_path_along_worst_axis_1e-16_ohm_m2": 284, "spin_polarisation_of_current_percent": -86}, "structure": {"cell": {"a": 6.762, "b": 7.561, "c": 9.344, "alpha": 106.56, "beta": 92.47, "gamma": 113.22}, "sites": [["Bi", "2i", 0.0649, 0.2165, 0.4297], ["Bi", "2i", 0.161, 0.8642, 0.9887], ["Bi", "2i", 0.3213, 0.3063, 0.8219], ["P", "2i", 0.157, 0.6042, 0.245], ["P", "2i", 0.4548, 0.7376, 0.7319], ["O", "2i", 0.0258, 0.3866, 0.8547], ["O", "2i", 0.0721, 0.0458, 0.8777], ["O", "2i", 0.1454, 0.3864, 0.1836], ["O", "2i", 0.1316, 0.6513, 0.4113], ["O", "2i", 0.1528, 0.104, 0.6085], ["O", "2i", 0.2707, 0.81, 0.7298], ["O", "2i", 0.3649, 0.5025, 0.6597], ["O", "2i", 0.3766, 0.7552, 0.223], ["O", "2i", 0.3635, 0.1572, 0.3475], ["O", "2i", 0.4592, 0.2047, 0.0966]], "relaxed_in": "r²SCAN", "starting_structure": "a calculated one from the Materials Project"}, "ground_state": {"method": "r²SCAN", "program": "dft", "energy_above_hull_meV_per_atom": 84, "magnetic_order": "ferromagnetic", "kind_of_order_is_decided_in_this_method": false}, "notes_on_the_results": {"notes": ["The plasma frequency is 0.78 eV at 11° from [111], 0.43 at 13° from [01−1] and 0.38 at 13° from a, with a root mean square of 0.56.", "The resistivity times λ is 89.0 × 10⁻¹⁶ Ω m² at 11° from [111], 232 at 14° from [01−1] and 284 at 14° from a, with a harmonic mean of 157.", "The mean plasma frequency is 0.15 eV for the majority spin and 0.54 eV for the minority spin, which add in squares. In these sums the two spins have 0.04 and 0.16 states per eV and atom, with root-mean-square velocities of 0.55 and 0.97 × 10⁵ m/s. With one relaxation time, the current's spin polarisation is 86%, in favour of the minority spin.", "The remaining notes are on the crystal's structure and ground state.", "Another structure of this formula, one from the Materials Project in space group P-1 too but with its atoms arranged differently, lies 29 meV per atom below the crystal.", "The magnetic order is undecided, since the lowest states are too close to rank with confidence.", "The ground state's Fermi level lies about 0.3 eV below a gap of about 4.0 eV, with 2 holes between them for every 30 atoms.", "By the formula's charges, its Bi has a partly filled s shell, so in the real crystal those ions may split into two valences, and have no moments. In our tests the lowest forms of BaBiO₃, SrBiO₃ and BiO₂ had two Bi sites and no moments."]}, "run_times": {"this_property": ["r²SCAN single point with band energies, 27 runs (30 atoms, 252 k-points, spin-polarised): from 88 s (bands at 409 k-points) to 6.0 min (bands at 417 k-points) on 16 vCPUs, summing to 93 min.", "BoltzTraP2, band interpolation and Boltzmann transport, 4 runs (30 atoms, 13 bands): from 3 s (100 irreducible k-points) to 20 s (2,042 irreducible k-points) on 4 vCPUs, summing to 30 s.", "BoltzTraP2, band interpolation and Boltzmann transport (30 atoms, 14 bands, 5,834 irreducible k-points): 69 s on 32 vCPUs (AMD EPYC).", "Together these used 26 vCPU-hours."]}}